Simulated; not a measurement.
{"formula": "YNi2Ge3", "space_group": "I4/mmm", "property": "electric field gradients and quadrupole couplings", "method": {"name": "r²SCAN", "program": "our DFT code", "known_error": "In our tests on 74 crystals, 83 quadrupole couplings of various elements lay typically 10% from the measured ones, and within 25% four times in five, though small ones can be far off."}, "notes": ["The gradients are for atoms at rest. Vzz is the tensor's principal value of largest size. A coupling is the size of eQVzz/h, for the isotope's tabulated quadrupole moment Q (Stone, IAEA, INDC(NDS)-0833, 2021). A site's number counts its element's sites in the structure's order."], "caution": "Some of these results are doubtful; see the notes after them.", "structure": {"cell": {"a": 4.038, "c": 24.057}, "sites": [["Y", "4e", 0, 0, 0.1529], ["Ni", "4d", 0, 0.5, 0.25], ["Ni", "4e", 0, 0, 0.4009], ["Ge", "4e", 0, 0, 0.3031], ["Ge", "8g", 0, 0.5, 0.0516]], "relaxed_in": "r²SCAN", "starting_structure": "a calculated one, made by putting other elements into a structure from the Materials Project or the Crystallography Open Database and relaxing it with the learned potential PET-OMat"}, "values": {"sites": {"Y": {"Vzz_1e21_V_per_m2": 0.88, "asymmetry": 0.0}, "Ni1": {"Vzz_1e21_V_per_m2": -0.41, "asymmetry": 0.0, "isotope": "61Ni", "quadrupole_coupling_size_MHz": 1.6, "highest_NQR_line_MHz": 0.802}, "Ni2": {"Vzz_1e21_V_per_m2": -3.67, "asymmetry": 0.0, "isotope": "61Ni", "quadrupole_coupling_size_MHz": 14.4, "highest_NQR_line_MHz": 7.19}, "Ge1": {"Vzz_1e21_V_per_m2": -0.15, "asymmetry": 0.0, "Vzz_axis": "along c (towards a neighbouring Ni)", "isotope": "73Ge", "quadrupole_coupling_size_MHz": 0.729, "highest_NQR_line_MHz": 0.121}, "Ge2": {"Vzz_1e21_V_per_m2": 11.6, "asymmetry": 0.09, "Vzz_axis": "at right angles to c", "isotope": "73Ge", "quadrupole_coupling_size_MHz": 55.0, "highest_NQR_line_MHz": 9.15}}}, "ground_state": {"method": "r²SCAN", "program": "our DFT code", "energy_above_hull_meV_per_atom": 12, "magnetic_order": "none"}, "notes_on_the_results": {"notes": ["At Ge1, a coarser mesh of k-points changes the gradient by 25%.", "By Löwdin's projections, Ge1's p orbital along the axis of Vzz holds 1.09 electrons, and the two across it 1.11 each on average; Ge2's p orbital along the axis of Vzz holds 0.84 electrons, and the two across it 0.98 each on average. These counts move charge from anions to cations, so they compare only between sites with like neighbours, and to about 0.03 electron. In our tests an imbalance of under 0.2 electron followed the gradient poorly.", "The gradient at Ni1 and Ni2 is less sure than the known error says. In our repeats of gradients over 0.3 × 10²¹ V/m² that passed our other checks, our DFT code's and VASP's sizes differed by over a quarter at 17 of 48 sites of Ni and 12 of 44 of Ir, against 4% of all others.", "At Y, Ni1 and Ni2, a coarser mesh of k-points may change the gradient by up to a quarter, or by 0.04 × 10²¹ V/m² where it is small."]}, "run_times": {"this_property": ["Our DFT code, r²SCAN single point with electric field gradients (12 atoms, 1,024 k-points): 15 s on 16 vCPUs (AMD EPYC).", "Our DFT code, r²SCAN single point with electric field gradients (12 atoms, 576 k-points): 29 s on 4 vCPUs (AMD EPYC).", "Our DFT code, r²SCAN single point (12 atoms, 576 k-points): 39 s on 4 vCPUs (AMD EPYC).", "Together these used 8.5 vCPU-minutes."]}}